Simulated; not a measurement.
{"formula": "GaSiAsTe", "space_group": "P3m1", "property": "dielectric response", "method": {"name": "r²SCAN perturbation theory for the field, and r²SCAN+rVV10 finite displacements for the vibrations, at 0 K", "program": "dft", "known_error": "In our tests against measurements, in r²SCAN, electronic permittivities of main-group and closed-shell compounds were typically 4% too high (65 crystals), and static ones under 20 were 4% off (85, mostly measured at room temperature)."}, "notes": ["In our tests on crystals that have gaps under 1.5 eV and no Pb or Bi, the electronic permittivity was up to 40% off.", "The indices and the reflectance, at normal incidence, hold well below the gap and above the vibrations, and the polarisability is by Clausius and Mossotti's relation. A single permittivity is a mean over directions, and the single index and the reflectance follow from the mean electronic permittivity. The principal indices are listed lowest first, and the birefringence is their spread.", "Tensors have x along a and y in the plane of a and b, and a Born tensor is that of the atom at its site's listed position, with a row for each direction of the field.", "The listed frequencies are harmonic, at Γ and transverse, with each degenerate set given once. Stability away from Γ wasn't calculated.", "The static permittivity is for a cell that keeps its shape, so it leaves out any part from a piezoelectric strain.", "The values leave out spin–orbit coupling."], "caution": "Some of these results are doubtful; see the notes after them.", "values": {"static_permittivity": 10.7, "electronic_permittivity": 9.67, "ionic_permittivity": 1.06, "refractive_index": 3.11, "principal_refractive_indices": [2.803, 3.253, 3.253], "birefringence": 0.451, "reflectance_below_the_gap": 0.264, "electronic_polarisability_Å3_per_formula_unit": 18.7, "static_permittivity_tensor": [[12.1, 0, 0], [0, 12.1, 0], [0, 0, 8.0]], "electronic_permittivity_tensor": [[10.6, 0, 0], [0, 10.6, 0], [0, 0, 7.85]], "born_charges_e": [{"site": "Ga", "mean": 1.64, "tensor": [[2.05, 0, 0], [0, 2.05, 0], [0, 0, 0.83]]}, {"site": "Si", "mean": 1.0, "tensor": [[1.38, 0, 0], [0, 1.38, 0], [0, 0, 0.24]]}, {"site": "As", "mean": -1.09, "tensor": [[-1.46, 0, 0], [0, -1.46, 0], [0, 0, -0.35]]}, {"site": "Te", "mean": -1.55, "tensor": [[-1.96, 0, 0], [0, -1.96, 0], [0, 0, -0.73]]}], "infrared_active_frequencies_cm-1": [62, 129, 195, 247, 340, 437], "permittivity_that_each_adds": [0.01, 0.0, 0.74, 0.04, 0.26, 0.0], "other_optical_frequencies_cm-1": [], "highest_polar_longitudinal_frequency_cm-1": 437}, "structure": {"cell": {"a": 3.864, "c": 8.142}, "sites": [["Ga", "1a", 0, 0, 0], ["Si", "1a", 0, 0, 0.2915], ["As", "1b", "1/3", "2/3", 0.417], ["Te", "1c", "2/3", "1/3", 0.8356]], "relaxed_in": "r²SCAN+rVV10", "starting_structure": "a calculated one from the Alexandria database"}, "ground_state": {"method": "r²SCAN+rVV10", "program": "dft", "energy_above_hull_meV_per_atom": 93, "magnetic_order": "none"}, "notes_on_the_results": {"notes": ["The least direct gap is only 0.49 eV in r²SCAN+rVV10, whose gaps are usually too narrow, so the electronic permittivity and the figures that grow with it may be too large. In our tests r²SCAN's ε∞ was 7% above measurement in GaAs, but 29% in Cu₂O, whose band edge has d states.", "Of the 1.06 that the ions add to the mean permittivity, 0.74 comes from the vibration at 195 cm⁻¹ (kinetic energy 65% Ga and 35% Te) and 0.26 from that at 340 cm⁻¹ (74% Si and 26% As). The polar vibrations' mean frequency, weighted by what each adds and taken over inverse squares, is 215 cm⁻¹. That leaves out those under 195 cm⁻¹, which together add only 0.02.", "The lowest optical vibration's kinetic energy is 49% As, 23% Te, 16% Si and 11% Ga, and the highest one's 81% Si and 11% Ga.", "The remaining notes are on the crystal's structure and ground state.", "In r²SCAN+rVV10, a gap as narrow as this crystal's is often half the real one, or less."]}, "run_times": {"this_property": ["r²SCAN+rVV10 finite-difference Γ-point phonons with their ground state (4 atoms, 450 k-points): 41 s on 16 vCPUs (Intel Xeon).", "r²SCAN DFPT permittivity and Born charges with their ground state (4 atoms, 450 k-points, further k-points of its own for the field's response): 29 s on 16 vCPUs (Intel Xeon).", "Together these used 19 vCPU-minutes."]}}